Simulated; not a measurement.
{"formula": "RbNpBr6", "space_group": "C2/m", "property": "relaxed structure and formation energy", "method": {"name": "r²SCAN+rVV10", "program": "dft", "known_error": "On compounds of Pa to Cm in our tests, with or without rVV10, it missed over 50 measured formation enthalpies by 0.07 to 0.08 eV per atom and 147 volumes by 2.2% on average."}, "notes": ["A learned potential took the relaxation's first steps, and DFT finished it. No distortion of lower symmetry was looked for, except any that an order of spins or orbitals brings, so the crystal may be unstable against one.", "The values with spin–orbit coupling rest on a further run, with no atom moved and the spins started along c. All the others leave it out. With Pa to Cm we haven't tested the coupling's effect on the formation energy against measurement, and it can differ much between functionals and between programs.", "The hull is built from a list of measured and predicted phases of these elements, in the same method. Most of those were relaxed by a learned potential and then loosely by DFT, which in a few left the potential's cell as it was.", "In our tests the cohesive energies of Th to Cm missed by up to 1 eV per atom.", "A label such as Br1 counts that element's sites, in the structure's order.", "The formation energy is relative to bcc Rb, α-Np and solid Br₂.", "A partly filled 5f shell has several states in r²SCAN, and a calculation can end in one that is up to 0.1 eV per atom above the lowest, with another gap and another ranking of the magnetic orders.", "The moments on neptunium are the spins alone, without the orbital moment, which opposes the spin and is usually as large or larger. The real moments on neptunium, and their order, may be quite different, or they may vanish.", "Neptunium has no stable isotope, so this crystal is radioactive.", "Its gap is called direct or indirect in the zone of the magnetic cell, which is twice as large as the crystal's primitive cell and folds its bands. r²SCAN puts the filled 5f levels of neptunium too high and the empty ones too low, so the real gap may be much wider than r²SCAN's, as it was by 1.5 to 2 eV in our tests of three dioxides.", "r²SCAN+rVV10 can choose the wrong magnetic order, or give one to a crystal that really has none."], "values": {"formation_energy_eV_per_atom": -1.505, "energy_above_hull_meV_per_atom": 48, "cohesive_energy_eV_per_atom": 3.33, "band_gap_eV": 0.66, "gap_is_direct": true, "least_direct_gap_eV": 0.66, "density_g_per_cm3": 4.64, "volume_Å3_per_atom": 35.88, "magnetic_order": "antiferromagnetic", "kind_of_order_is_decided_in_this_method": true, "net_moment_μB_per_formula_unit": 0.0, "formation_energy_with_spin_orbit_eV_per_atom": -1.518, "band_gap_with_spin_orbit_eV": 0.66, "dimensions_of_bonding": 3, "is_polar": false, "nearest_neighbours_Å": {"Np–Br": 2.67, "Rb–Br": 3.72}, "neighbours": {"Rb": "12 Br at 3.72 to 3.83 Å", "Np": "6 Br (4 at 2.67 and 2 at 2.68 Å) [NpBr₆ octahedron]", "Br1": "1 Np at 2.68 Å and 2 Rb at 3.72 and 3.83 Å", "Br2": "1 Np at 2.67 Å and 2 Rb at 3.78 and 3.81 Å"}, "lowest_mixture_of_other_formulas": [{"formula": "Rb2NpBr6", "space_group": "P4/mnc", "share_of_atoms": 0.562, "formation_energy_eV_per_atom": -1.873, "structure_is_by_analogy": true}, {"formula": "NpBr4", "space_group": "I4_1/a", "share_of_atoms": 0.312, "formation_energy_eV_per_atom": -1.599, "structure_is_by_analogy": true}, {"formula": "Br2", "share_of_atoms": 0.125}], "energy_above_that_mixture_meV_per_atom": 48}, "structure": {"cell": {"a": 8.609, "b": 10.35, "c": 6.68, "beta": 105.29}, "sites": [["Rb", "2a", 0, 0, 0], ["Np", "2d", 0, 0.5, 0.5], ["Br", "4i", 0.2118, 0, 0.5814], ["Br", "8j", 0.1096, 0.3192, 0.7889]], "relaxed_in": "r²SCAN+rVV10", "before_relaxation": {"source": "a calculated one from the Alexandria database", "space_group": "C2/m", "cell": {"a": 8.542, "b": 11.621, "c": 7.001, "beta": 105.77}, "sites": [["Rb", "2a", 0, 0, 0], ["Np", "2d", 0, 0.5, 0.5], ["Br", "4i", 0.2282, 0, 0.6239], ["Br", "8j", 0.1325, 0.3367, 0.7685]]}}, "notes_on_the_results": {"notes": ["The crystal's structure is within 0.1 Å of space group R-3m.", "The crystal's strongest bonds, judged by their lengths, formed layers before its relaxation, and now form a three-dimensional network. A bond that joins them, Rb–Br, has shortened from 4.50 to 3.81 Å.", "Spin–orbit coupling changes the gap by at most a third, and on average narrows the direct gaps by under a third of the least one, so the bands are taken not to be inverted by it."]}, "run_times": {"relaxation_and_ground_state": ["The learned potential PET-OMat, first guess at the structure, which DFT may not use (8 atoms): 13 s on 4 vCPUs (AMD EPYC).", "r²SCAN+rVV10 single point, 13 runs: from 32 s (8 atoms, 48 k-points, light settings) to 2.2 min (8 atoms, 4×4×4 k-mesh, spin-polarised, light settings) on 4 vCPUs, summing to 14 min.", "r²SCAN+rVV10 single point (8 atoms, 192 k-points, spin-polarised): 33 s on 16 vCPUs (Intel Xeon).", "r²SCAN+rVV10 relaxation, 3 runs (8 atoms, spin-polarised): from 36 s (75 k-points, 2 steps) to 6.2 min (64 k-points, 18 steps) on 16 vCPUs, summing to 7.8 min.", "r²SCAN+rVV10 relaxation, 2 runs (spin-polarised): 3.1 min (8 atoms, 144 k-points, 2 steps) and 9.2 min (16 atoms, 36 k-points, 10 steps) on 4 vCPUs.", "r²SCAN+rVV10 relaxation (16 atoms, 72 k-points, spin-polarised, 2 steps): 18 s on one H100 GPU.", "r²SCAN+rVV10 single point with band energies (16 atoms, 72 k-points, bands at 110 k-points, spin-polarised): 83 s on 16 vCPUs (AMD EPYC).", "r²SCAN+rVV10 single point with band energies, 2 runs (16 atoms, spin-polarised): 3.4 min (20 k-points, bands at 13 k-points) and 10 min (72 k-points, bands at 31 k-points) on 4 vCPUs.", "r²SCAN+rVV10+SOC single point with band energies (16 atoms, 20 k-points, bands at 13 k-points): 12 min on 4 vCPUs (AMD EPYC).", "r²SCAN+rVV10+SOC single point with band energies (16 atoms, 20 k-points, with a search for the band edges over many further k-points): 11 min on 16 vCPUs (AMD EPYC).", "Together these used 9.1 vCPU-hours and 18 s of an H100."]}}